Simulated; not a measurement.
{"formula": "Ba4YPu3O12", "space_group": "P-1", "property": "magnetic ordering temperature, exchange couplings and magnons", "method": {"name": "r²SCAN+U (U = 1 eV on Pu) fit to collinear orders' energies, with a classical Monte Carlo", "program": "The DFT code and UppASD 6.0.2", "known_error": "Our tests had too few crystals with such spins to give its error."}, "notes": ["These values belong to the calculated collinear order, which may well not be the real one, and another order would have others.", "The couplings are from the energies of collinear orders, with the relaxed crystal held. 24 runs were made, in cells of up to 80 atoms. The k-meshes have 8 to 16 points.", "The Curie–Weiss temperature is much rougher than an ordering temperature, and can have the wrong sign where couplings compete.", "With a U the couplings and magnons may still be too strong. Classical spins order too low, which can hide that in the temperature.", "An element's sites are numbered as they come in the structure.", "The remaining notes are on the crystal's structure and ground state.", "The crystal's structure is within 0.1 Å of space group C2/m.", "With spin–orbit coupling a gap in r²SCAN+U is usually too narrow, so it needn't be nearer the real one than the gap without.", "r²SCAN+U can choose the wrong magnetic order, or give one to a crystal that really has none.", "With a U, an order of the f orbitals can distort a crystal far more than it really does."], "caution": "The crystal's structure or ground state is in some doubt; see the notes after the results.", "structure": {"cell": {"a": 7.549, "b": 7.566, "c": 7.569, "alpha": 110.16, "beta": 109.95, "gamma": 108.18}, "sites": [["Ba", "1a", 0, 0, 0], ["Ba", "1e", 0.5, 0.5, 0], ["Ba", "1f", 0.5, 0, 0.5], ["Ba", "1g", 0, 0.5, 0.5], ["Y", "1b", 0, 0, 0.5], ["Pu", "1c", 0, 0.5, 0], ["Pu", "1d", 0.5, 0, 0], ["Pu", "1h", 0.5, 0.5, 0.5], ["O", "2i", 0.0436, 0.2564, 0.8067], ["O", "2i", 0.241, 0.5473, 0.2914], ["O", "2i", 0.2458, 0.7391, 0.9982], ["O", "2i", 0.2513, 0.9465, 0.7042], ["O", "2i", 0.2579, 0.2548, 0.5049], ["O", "2i", 0.4473, 0.2515, 0.1973]], "relaxed_in": "r²SCAN+U (U = 1 eV on Pu)", "starting_structure": "a calculated one from the Alexandria database"}, "values": {"curie_temperature_K": null}, "ground_state": {"method": "r²SCAN+U", "program": "dft", "energy_above_hull_meV_per_atom": 20, "magnetic_order": "ferrimagnetic"}, "notes_on_the_results": {"notes": ["Because of the f moments of Pu, none of the figures below is given as a value.", "They are fitted to E = −Σ J e·e over pairs of unit vectors, so a positive J favours parallel spins. There are 16 couplings, out to 7.6 Å, which take in those of longer bonds. Of the couplings, 11 are too small to tell from none, and taken as none. The fit has no separate term for 5 bonds within that reach, the shortest at 7.57 Å, so their couplings are either missing or taken in by others. The fit misses the energies by 0.09 meV per spin, where those energies span 10 meV per spin. With only 7 of the couplings it misses by 0.13, so the others may be standing in for something else, and the results are rough. The spins are Pu2 4.0, Pu3 4.0 and Pu1 3.0 μB, by the orders' net moments. Spin–orbit coupling is left out, and the functional describes the f moments of Pu badly, so what follows may be far from the truth. One of the orders lies 1.6 meV per spin below the calculated order.", "The chief couplings in meV, each with the first atom's number of such neighbours and how their spins lie: Pu2–Pu3 +0.58 (2 at 4.33 Å, opposed); Pu3–Pu1 +6.42 (2 at 4.34 Å, parallel), −0.17 (2 at 6.20 Å, parallel), −0.15 (2 at 6.20 Å, parallel); Pu2–Pu1 +0.49 (2 at 4.43 Å, opposed).", "All of one atom's couplings add up to: Pu2 −2.13, Pu3 +11.0, Pu1 +11.2 meV. In such a sum each counts as positive where it favours this order. In the model, parallel spins lie 1.4 meV per spin below this order, with the structure held.", "Cooled in UppASD, the model ends in a spiral or canted state, 1.4 meV per spin below this order. That gain is 30.0% of the cooled state's energy. In that state the Pu2–Pu3 pairs at 4.33 Å that are opposed in this order have a mean cosine of +0.85, and the Pu2–Pu1 pairs at 4.43 Å that are opposed in this order have a mean cosine of +0.79.", "In a classical Monte Carlo (UppASD) the cooled state orders at 14 K, against 52 K in mean field. That state isn't the collinear order that was calculated. The Curie–Weiss temperature is +33 K for these classical spins. In a ferrimagnet the Curie–Weiss temperature describes only the susceptibility far above the transition, and says little about the transition itself.", "With the same couplings, quantum spins that all had one S would have mean-field and Curie–Weiss temperatures (S + 1)/S times as large as these classical ones. But the model's moments differ in size, and if the real spins do too, no such factor holds.", "The remaining notes are on the crystal's structure and ground state.", "The crystal's relaxation began in space group Im-3m with 20 atoms in the primitive cell, and didn't keep that symmetry.", "The ground state's moments on plutonium are the spins alone, without the orbital moments that spin–orbit coupling brings. The real moments on plutonium, and their order, may be quite different, or they may vanish."]}, "run_times": {"this_property": ["r²SCAN+U single point, 24 runs (spin-polarised): from 51 s (40 atoms, 16 k-points) to 14 min (80 atoms, 8 k-points) on 16 vCPUs, summing to 2.1 h.", "UppASD, classical Heisenberg Monte Carlo temperature scan with the model's ground state (6 spins and 20 couplings per cell, supercells of some thousands of spins): 27 s on 16 vCPUs (AMD EPYC).", "Together these used 34 vCPU-hours."]}}